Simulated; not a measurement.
{"step": "Mo(N(CH3)2)4* → Mo(N(CH3)2)3* + N(CH3)2*", "face": "β-Mo₂N(001)", "about": "Part of a network of reactions for the thermal atomic layer deposition of Mo2N on itself. The slab was cut from the crystal at rev-vdW-DF2's lattice (a = 4.244, c = 7.987 Å), and is 10.3 Å thick, with its lowest 67% of atoms held and Mo and N outermost. In rev-vdW-DF2 it had the lowest surface energy of 12 endings with the film's own formula, of 8 low-index faces that aren't polar, each in its smallest cell. In rev-vdW-DF2's tests of this slab with Cl, CO and an adatom, a finer k-mesh than the energies' moved an energy of adsorption by up to 0.03 eV (1.3%), a wider cell (where the site was the same) by 0.01 eV (0.4%), and more held layers by 0.01 eV (0.6%), where the percentages are of those energies' mean size. In rev-vdW-DF2 3.5% of the bulk crystal's phonon modes are imaginary, down to 125i cm⁻¹, so it may distort, though this slab didn't. By that functional's static energies this ending would take up more N wherever the film is stable, so a lone fragment here binds to a face that would probably be partly covered. Vibrations are taken on a rigid slab, so by the reduced mass the stretch of a bond to one of its N, other than H's, can be a quarter or more too low. The film is taken to be this form of the crystal, though it may grow in another, or be amorphous.", "method": "Plane-wave PAW DFT in our DFT code. rev-vdW-DF2 made the structures and vibrations, from starts that learned potentials proposed, and r²SCAN+rVV10, optB88-vdW and RPBE are single points on those structures. optB88-vdW is close kin to rev-vdW-DF2, so their agreement shows little, and RPBE has no dispersion, so it binds large fragments too weakly. A star marks what is adsorbed. Each fragment is alone in its cell on a clean face, where a film that grows is crowded and rough. Energies are electronic, with no zero-point energy unless they say so. The slab is Mo108N54, with its lowest 108 atoms held, in a cell of 1.62 nm² by 30 Å, with a dipole correction. Its k-mesh is 2×2 shifted for structures and 2×2 shifted for energies, which are extrapolated from a Gaussian smearing of 0.2 eV. Each energy had a search for lower electronic states. rev-vdW-DF2's also tested for a magnet, and the other methods have spin only where it found one. Wavenumbers are with the slab held still, so by the reduced mass the stretch of a bond to one of its atoms is too low, by up to about half where that atom is much the lighter. Reactants and products are each at their lowest found, and apart, from runs that aren't among those timed here. For a metal complex that any cycle doses, a whole silane, H2, O2, O3 and N2O, that is only among the forms in which it lands from the gas. Free molecules and solids were relaxed in rev-vdW-DF2 too, in cells and meshes of their own, and each method has one cutoff for them and the slab. Atoms count as bonded within 1.22 times the sum of their covalent radii plus 0.1 Å, and hollows of different stacking aren't told apart.", "search": "The learned potential PET-MAD began 18 scans and 40 guesses with the bonds half made, and refined the lowest, which it also tried at 24 other places. Another learned potential climbed from 32 copies of the lowest tops. DFT tried 1 of the lowest paths, and a lower one may exist. Moves between sites and conformers are taken to be faster than the step. One calculator jumped between all these structures, which is the likely cause of any warning on its trajectory's energy.", "known_errors": ["Against 15 barriers of small molecules on Ru, Rh, Ir and NiAl, derived from measurements (three are those of functionals that match molecular beams, one of them RPBE), the mean absolute error was 0.41 eV (46% of the mean size) in rev-vdW-DF2, 0.50 (55%) in r²SCAN+rVV10, 0.35 (39%) in optB88-vdW and 0.16 (18%) in RPBE. On average rev-vdW-DF2 put the 7 from the gas 0.56 eV (77%) too low, the 5 splittings on the surface 0.29 eV (31%) too low and the 3 recombinations 0.28 eV (22%) too high. In rev-vdW-DF2, 29 differences between them of over 0.2 eV (0.87 on average) were 58% off, and 86% had the right sign. So rev-vdW-DF2 missed our pass mark (0.2 eV and 25%, with differences under 50% off and 85% right in sign). RPBE met it. Trends between faces are barely tested. No measured case had a halogen, a precursor or a large ligand, or was on Mo or a silicide.", "In all 26 whole reactions that were checked against tabulated enthalpies (of metal halides, carbonyls and RuO₄), all four methods put the way from the gaseous precursor to the film too far uphill, by a mean 1.6 to 1.9 eV a molecule (47% to 57% of the mean size). Their spread doesn't show this error, and how it's shared among the steps is unknown.", "A random 162 steps were searched again on PET-MAD alone, about three times as hard and from another seed. In rev-vdW-DF2 its top was over 0.1 eV lower (about 14% of a typical barrier) in 24, and that much higher in 11. Only 10 of the lower ones were converged saddles that lead to the products, and those were at most 0.5 eV lower.", "As a test of the program alone, VASP made r²SCAN+rVV10 single points on the same structures for 1099 steps of smaller fragments without spin. Its barriers differed from our DFT code's by a mean 0.004 eV (0.6% of their mean size), and by at most 0.03."], "outcome": "The top is a saddle that was converged on DFT's forces, with a negative curvature along its mode. DFT relaxations from its two sides gave the structures before and after it. Those could stop at 0.05 eV/Å, so either may be a shelf and no true minimum.", "top_above_the_reactants_eV": {"rev-vdW-DF2": 0.15, "r²SCAN+rVV10": 0.11, "optB88-vdW": 0.14, "RPBE": 0.14, "range": "0.04 eV, 30% of their mean size (0.04 eV without RPBE)"}, "top_above_the_free_molecule_eV": {"rev-vdW-DF2": -3.88, "r²SCAN+rVV10": -4.76, "optB88-vdW": -3.97, "RPBE": -0.33, "range": "4.43 eV, 137% of their mean size (0.88 eV without RPBE)", "signs": "agree"}, "reaction_energy_eV": {"rev-vdW-DF2": -1.5, "r²SCAN+rVV10": -1.14, "optB88-vdW": -1.52, "RPBE": -1.81, "range": "0.67 eV, 45% of their mean size (0.38 eV without RPBE)", "signs": "agree"}, "rates": {"about": "By transition-state theory, at kT/h over the highest in free energy of the top and the two sides, with no tunnelling, diffusion or count of equivalent paths. Where two fragments meet, a constant is per site, and is to be multiplied by both coverages. The adsorbate's atoms vibrate harmonically on a rigid slab, with imaginary modes and those under 50 cm⁻¹ raised to that, which understates the entropy of what is loosely bound.", "°C": [200, 300, 400], "forward": {"rev-vdW-DF2_zero_point_change_to_the_top_eV": -0.04, "rev-vdW-DF2_prefactor_over_the_top_at_300_°C_per_s": "5.3e+12", "log10_rate_constant_per_s": {"rev-vdW-DF2": [11.6, 11.8, 12.0], "r²SCAN+rVV10": [12.0, 12.2, 12.3], "optB88-vdW": [11.7, 11.9, 12.1], "RPBE": [11.7, 11.9, 12.1], "range": [0.4, 0.4, 0.3], "range_without_RPBE": [0.4, 0.4, 0.3]}}, "backward": {"rev-vdW-DF2_zero_point_change_to_the_top_eV": -0.04, "rev-vdW-DF2_prefactor_over_the_top_at_300_°C_per_s": "1.2e+12", "log10_rate_constant_per_s": {"rev-vdW-DF2": [-5.1, -2.1, 0.0], "r²SCAN+rVV10": [-0.8, 1.5, 3.0], "optB88-vdW": [-5.1, -2.1, 0.0], "RPBE": [-8.3, -4.7, -2.3], "range": [7.5, 6.2, 5.3], "range_without_RPBE": [4.3, 3.6, 3.0]}}, "from_the_gas": {"about": "Of an ideal gas that is trapped at every collision, and then either leaves or takes this step, on 15 sites a nm².", "collisions_per_site_and_s_at_10_Pa": [4900.0, 4400.0, 4100.0], "log10_chance_per_collision": {"rev-vdW-DF2": [0.0, 0.0, 0.0], "r²SCAN+rVV10": [0.0, 0.0, 0.0], "optB88-vdW": [0.0, 0.0, 0.0], "RPBE": [-6.6, -7.1, -7.5], "range": [6.6, 7.1, 7.5], "range_without_RPBE": [0.0, 0.0, 0.0]}}}, "in_rev-vdW-DF2": {"apart": {"Mo(N(CH3)2)4*": "Mo to 4 Mo; N to 1 Mo (×3)", "Mo(N(CH3)2)3*": "Mo to 4 Mo; N to 1 Mo (×2)", "N(CH3)2*": "N to 2 Mo"}, "along_the_path": {"before": {"eV_against_the_top_on_the_structures_mesh": -0.17, "parting_Mo1–N24_Å": 2.2, "bonded": "Mo to 4 Mo; N to 1 Mo (×3)"}, "top": {"eV_against_the_top_on_the_structures_mesh": 0.0, "parting_Mo1–N24_Å": 2.69, "bonded": "Mo to 4 Mo; N to 1 Mo (×3)"}, "after": {"eV_against_the_top_on_the_structures_mesh": -0.81, "parting_Mo1–N24_Å": 4.09, "bonded": "Mo to 3 Mo; N to 1 Mo (×3)"}}, "at_the_top": {"bonds_to_the_slab_Å": {"Mo1–Mo(s)": [2.79, 2.88, 2.89, 2.92], "N6–Mo(s)": [2.14], "N15–Mo(s)": [2.15], "N24–Mo(s)": [2.16]}, "own_bonds_Å": {"Mo1–N6": 2.31, "C2–N6": 1.47, "N6–C7": 1.47, "Mo1–N15": 2.21, "C11–N15": 1.47, "N15–C16": 1.47, "C20–H23": 1.14, "C20–N24": 1.45, "N24–C25": 1.46, "Mo1–N33": 2.03, "C29–N33": 1.45, "N33–C34": 1.44}, "bader_charge_e": -0.87, "bader_charges_e": {"Mo1": 1.13, "C2": 0.31, "N6": -1.09, "C7": 0.32, "C11": 0.31, "N15": -1.09, "C16": 0.31, "C20": 0.33, "N24": -1.05, "C25": 0.27, "C29": 0.34, "N33": -1.05, "C34": 0.35}, "work_function_eV": {"clean": 4.16, "with_it": 3.55}, "d_band_centre_of_the_bonded_atoms_when_clean_eV": -0.31, "moment_of_the_cell_μB": 1.17, "largest_move_of_a_slab_atom_Å": 0.23, "wavenumbers_cm-1": "61i 51 56 68 100 110 119 130 133 143 162 168 179 189 199 219 224 238 255 262 269 278 284 288 296 302 312 332 347 368 384 402 433 470 473 502 513 532 537 893 898 910 932 991 998 999 1026 1031 1047 1049 1051 1068 1075 1088 1092 1095 1106 1110 1144 1158 1174 1183 1216 1329 1351 1356 1358 1377 1377 1379 1394 1397 1400 1402 1407 1412 1418 1424 1425 1429 1431 1435 1441 1444 1446 1453 1496 2490 2684 2707 2742 2806 2816 2829 2837 2850 2853 2865 2876 2881 2899 2916 2919 2930 2939 2991 3012 3036 3047 3117 3200", "structure_Å": "Mo1 0.00 0.00 1.81; C2 -0.78 3.30 2.54; H3 -1.74 3.40 1.99; H4 -0.30 4.29 2.52; H5 -1.02 3.05 3.60; N6 0.12 2.30 1.94; C7 1.42 2.59 2.56; H8 2.17 1.82 2.32; H9 1.32 2.66 3.66; H10 1.82 3.57 2.21; C11 1.43 -2.65 2.56; H12 1.66 -3.70 2.23; H13 2.26 -2.01 2.28; H14 1.34 -2.68 3.66; N15 0.16 -2.20 1.96; C16 -0.89 -2.94 2.67; H17 -0.65 -4.03 2.66; H18 -1.86 -2.81 2.20; H19 -0.95 -2.62 3.73; C20 -3.26 1.10 2.44; H21 -3.55 0.99 3.51; H22 -2.60 1.95 2.35; H23 -4.25 1.35 1.92; N24 -2.69 -0.11 1.89; C25 -3.64 -1.15 2.27; H26 -3.64 -1.35 3.36; H27 -3.43 -2.15 1.82; H28 -4.68 -0.84 2.01; C29 1.54 -0.04 4.44; H30 1.75 0.87 5.04; H31 2.34 -0.13 3.68; H32 1.63 -0.91 5.13; N33 0.23 0.02 3.82; C34 -0.81 0.15 4.81; H35 -1.80 0.10 4.35; H36 -0.73 1.10 5.38; H37 -0.74 -0.66 5.57; Mo(s) -2.13 -0.03 -0.19; Mo(s) 1.97 -0.01 -0.18; Mo(s) 0.04 -2.11 -0.18; Mo(s) 0.01 2.09 -0.18"}}, "notes": ["Whatever has over nine atoms other than H is in a wider cell than the rest. Each energy is taken against its own cell's clean slab."], "doubts": ["Some of these results are doubtful; see the notes after them."], "notes_on_the_results": {"doubts": ["Mo(N(CH3)2)4* has a moment in r²SCAN+rVV10 that differs from rev-vdW-DF2's by over 2 μB, so that energy may include the slab's own magnetism."]}, "run_times": ["a search for a fragment's poses with the learned potential PET-MAD (199 atoms): 6,003 s on 16 vCPUs (Intel Xeon).", "a search for a step's saddles with the learned potential PET-MAD (199 atoms): 4,408 s on 16 vCPUs (AMD EPYC).", "a run of our DFT code that needed more memory (199 atoms): 6,521 s on 16 vCPUs (Intel Xeon).", "rev-vdW-DF2 search for a saddle and its ends in our DFT code, with the learned potential PET-MAD choosing the steps (199 atoms): 6,563 s on 32 vCPUs (AMD EPYC).", "rev-vdW-DF2 relaxation of a slab in our DFT code (162 atoms): 446 s on 16 vCPUs (Intel Xeon).", "rev-vdW-DF2 single point on a slab in our DFT code, with a search for lower electronic states, 3 runs (162 to 199 atoms): 199 to 854 s each on 16 vCPUs (AMD EPYC, Intel Xeon).", "r²SCAN+rVV10 single point on a slab in our DFT code, with a search for lower electronic states, 2 runs (162 to 199 atoms): 519 to 3,339 s each on 16 vCPUs (Intel Xeon).", "optB88-vdW single point on a slab in our DFT code, with a search for lower electronic states, 2 runs (162 to 199 atoms): 121 to 545 s each on 16 vCPUs (AMD EPYC).", "RPBE single point on a slab in our DFT code, with a search for lower electronic states, 2 runs (162 to 199 atoms): 101 to 529 s each on 16 vCPUs (AMD EPYC, Intel Xeon).", "searches for saddles and their ends with a learned potential, and not DFT (199 atoms): 53 s on one shared H100.", "rev-vdW-DF2 force constants of an adsorbate by finite differences in our DFT code, 7 runs (199 atoms): 3,039 to 5,930 s each on 16 vCPUs (AMD EPYC, Intel Xeon)."]}